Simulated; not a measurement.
{"formula": "Ta4VMo", "space_group": "P4/mmm", "property": "orbital make-up of the electronic states", "method": {"name": "r²SCAN, with Löwdin's projections of the states", "program": "our DFT code", "known_error": "In our tests on 61 crystals, our DFT code and VASP agreed within 0.05 eV on a centre and 1 point on a share nine times in ten, but another choice of orbitals often changes a share by 10 to 60% of itself, and typically moves a centre by 0.1 eV, or by 0.3 for an early metal's d and 0.7 for a metal's p."}, "notes": ["Our DFT code projects the states on free atoms' orbitals, made orthogonal by Löwdin's method, and our own script averages over energy, so counts and shares are approximate.", "A shell's centre is the mean energy of the middle 80% of its filled states, over all its element's atoms, and its marks are the means around their 10% and 90% points. Its count includes its share of the bonds, so a formally empty shell has one too.", "Energies are from the Fermi level, and states are counted down to −17 eV. A shell may have gaps between its marks, so its centre is a mean and needn't be a level. Weight in a distant band can pull a mark far out, and the centre too.", "Densities of states are of both spins, and are converged to about 5%, except beside narrow peaks and in dips. Those at the Fermi level are averaged over about 0.1 eV, so beside a steep edge they take in its tail.", "The rest of the states lies in shells that aren't named, such as most elements' outer s, or in no orbital, as between the atoms. Most metals' empty p shells aren't projected on, so their neighbours' counts and shares take in part of that weight.", "These states are calculated without spin–orbit coupling, which would split Ta 5d.", "The remaining notes are on the crystal's structure and ground state.", "r²SCAN can give a metal moments that are too large, or that the real one lacks, and can choose the wrong order."], "structure": {"cell": {"a": 3.238, "c": 9.7}, "sites": [["Ta", "2g", 0, 0, 0.3377], ["Ta", "2h", 0.5, 0.5, 0.1568], ["V", "1a", 0, 0, 0], ["Mo", "1d", 0.5, 0.5, 0.5]], "relaxed_in": "r²SCAN", "starting_structure": "a calculated one from the Alexandria database"}, "values": {"filled_shells": {"Ta 5d": {"electrons_per_atom": 4.0, "centre_eV": -1.94, "lower_mark_eV": -3.9, "upper_mark_eV": -0.4}, "V 3d": {"electrons_per_atom": 3.9, "centre_eV": -1.54, "lower_mark_eV": -3.3, "upper_mark_eV": -0.4}, "Mo 4d": {"electrons_per_atom": 5.4, "centre_eV": -1.95, "lower_mark_eV": -3.9, "upper_mark_eV": -0.5}}, "states_at_the_fermi_level_per_eV_per_atom": 1.02, "mean_states_per_eV_per_atom_in_ranges_from_the_fermi_level": {"−1.5 to 0 eV": 1.32, "−0.3 to 0 eV": 1.09, "0 to 0.3 eV": 0.91, "0 to 1.5 eV": 0.56}, "shares_at_the_fermi_level_percent": {"Ta 5d": 52, "V 3d": 21, "Mo 4d": 12, "the rest": 14}, "states_at_the_fermi_level_per_eV_per_atom_of_its_element": {"Ta 5d": 0.8, "V 3d": 1.28, "Mo 4d": 0.75}}, "ground_state": {"method": "r²SCAN", "program": "our DFT code", "energy_above_hull_meV_per_atom": 41, "magnetic_order": "antiferromagnetic"}, "notes_on_the_results": {"notes": ["Within 1.5 eV of the Fermi level the density of states, per eV and atom and averaged over about 0.1 eV, is highest (1.50) at −1.40 eV. It stays above half of that from −2.08 to +0.33 eV, which reaches beyond those 1.5 eV. Within 1.5 eV of the Fermi level it is lowest (0.31) at +1.10 eV."]}, "run_times": {"this_property": ["Our DFT code, r²SCAN single point with density of states (12 atoms, 256 k-points, 1,372-point k-mesh for the density of states, spin-polarised): 18 s on 16 vCPUs (AMD EPYC)."]}}